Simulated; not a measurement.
{"formula": "SrLuCuSe3", "space_group": "Cmcm", "property": "effective masses", "method": {"name": "r²SCAN without spin–orbit coupling or phonons, as the bare bands' conductivity masses, averaged over each edge's carriers at 300 K", "program": "The DFT code and BoltzTraP2 26.3.1", "known_error": "In our tests against HSE06 with spin–orbit coupling, r²SCAN's mean masses were 8% off for the electrons of 12 semiconductors and 13% off for the holes of nine, which were mostly too light."}, "notes": ["A carrier's mass is the harmonic mean over directions.", "The distance to the next band is the least at one k-point, among the states within 0.1 eV of the edge.", "Coordinates of k are in the reciprocal axes of the conventional cell.", "The remaining notes are on the crystal's structure and ground state.", "r²SCAN puts Cu's and Ag's filled d levels too high, so such a compound's gap is typically 0.6 to 1.1 eV too narrow, and can close."], "values": {"electron_mass_mₑ": 0.56, "electron_masses_by_direction_mₑ": {"along a": 0.32, "along b": 0.87, "along c": 0.96}, "electron_density_of_states_mass_mₑ": 0.64, "effective_density_of_conduction_states_at_300_K_per_cm3": 1.3e+19, "conduction_bottom_at": "zone-boundary point k = (0, 1, 0)", "distance_to_the_next_conduction_band_eV": 0.41, "hole_mass_mₑ": 0.79, "hole_masses_by_direction_mₑ": {"along a": 0.46, "along c": 0.94, "along b": 1.8}, "hole_density_of_states_mass_mₑ": 0.95, "effective_density_of_valence_states_at_300_K_per_cm3": 2.3e+19, "valence_top_at": "Γ", "distance_to_the_next_valence_band_eV": 0.0}, "structure": {"cell": {"a": 4.045, "b": 13.523, "c": 10.428}, "sites": [["Sr", "4c", 0, 0.2486, 0.25], ["Lu", "4a", 0, 0, 0], ["Cu", "4c", 0, 0.5288, 0.25], ["Se", "4c", 0, 0.923, 0.25], ["Se", "8f", 0, 0.3633, 0.563]], "relaxed_in": "r²SCAN", "starting_structure": "a calculated one from the Materials Project"}, "ground_state": {"method": "r²SCAN", "program": "dft", "energy_above_hull_meV_per_atom": 0, "magnetic_order": "none"}, "run_times": {"this_property": ["r²SCAN single point with band energies (12 atoms, 48 k-points, bands at 48 k-points): 21 s on 4 vCPUs (AMD EPYC).", "r²SCAN single point with band energies, 5 runs (12 atoms, 48 k-points): from 17 s (bands at 125 k-points) to 23 s (bands at 320 k-points) on 16 vCPUs (AMD EPYC), summing to 1.7 min.", "BoltzTraP2, band interpolation and Boltzmann transport (12 atoms, 6 bands, 636 irreducible k-points): 13 s on 4 vCPUs (Intel Xeon).", "Together these used 30 vCPU-minutes."]}}